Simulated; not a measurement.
{"formula": "LaInS3", "space_group": "Pnma", "property": "Seebeck coefficient against doping and temperature", "of": {"carriers": "electrons"}, "method": {"name": "Boltzmann equation at a constant relaxation time, on HSE06's bands with spin–orbit coupling, as our own script fitted them to its levels and r²SCAN's", "program": "The DFT code and BoltzTraP2 26.3.1", "known_error": "In our only tests with gaps over 1 eV in r²SCAN, on three oxides and TiCoSb, whose gaps reach 2.2 eV, it fell short of all 14 measured coefficients, typically by a third. Our checks add no k-points between the lines that a note describes, so a value can occasionally be off by several times what they show, above all where many bands cross near an edge, as in a supercell."}, "notes": ["Each mass is that of one parabolic band with as many electrons and the same conductivity or Seebeck coefficient.", "The values without an axis are for grains of all orientations side by side.", "While one sign of carrier conducts, the coefficient depends on how the relaxation time changes with energy, and not on its length. The second set of values has scattering in proportion to the density of states, which in doped crystals missed measurements by more, nearly always falling short, and sometimes had the wrong sign.", "The highest power factor is sought among the dopings of 10¹⁷ to 10²¹ per cm³ that give the coefficient the carriers' own sign, and leave the Fermi level within 0.5 eV of the gap.", "Doping only moves the Fermi level in the static crystal's bands, which is crude at 10²¹ per cm³. Phonon drag and polarons are left out, and whether the crystal can be so doped or so heated isn't calculated.", "The remaining notes are on the crystal's structure and ground state.", "The gap in r²SCAN is typically 20 to 30% too narrow, by our tests."], "structure": {"cell": {"a": 8.061, "b": 4.034, "c": 13.656}, "sites": [["La", "4c", 0.0942, 0.25, 0.1692], ["In", "4c", 0.3387, 0.25, 0.9414], ["S", "4c", 0.1824, 0.25, 0.783], ["S", "4c", 0.3491, 0.25, 0.5118], ["S", "4c", 0.4756, 0.25, 0.1151]], "relaxed_in": "r²SCAN", "starting_structure": "a calculated one from the Open Quantum Materials Database"}, "values": {"net_doping_per_cm3": [1e+18, 1e+19, 1e+20, 1e+21], "seebeck_coefficient_microvolt_per_K": {"300 K": [-481, -286, -117, -18], "600 K": [-574, -377, -190, -39], "900 K": [-623, -425, -232, -61]}, "seebeck_coefficient_with_scattering_by_density_of_states_microvolt_per_K": {"300 K": [-430, -236, -72, -14], "600 K": [-519, -323, -141, -26], "900 K": [-575, -378, -189, -39]}, "seebeck_coefficient_by_axis_microvolt_per_K": {"a": {"300 K": [-479, -284, -111, -8], "600 K": [-564, -366, -177, -20], "900 K": [-607, -409, -214, -40]}, "b": {"300 K": [-486, -291, -125, -22], "600 K": [-586, -388, -201, -46], "900 K": [-636, -438, -244, -69]}, "c": {"300 K": [-472, -277, -103, -8], "600 K": [-553, -356, -166, -17], "900 K": [-597, -399, -205, -34]}}, "conductivity_over_relaxation_time_1e18_per_ohm_m_s": {"300 K": [0.052, 0.52, 4.9, 33], "600 K": [0.047, 0.47, 4.5, 32], "900 K": [0.042, 0.42, 4.1, 30]}, "conductivity_over_relaxation_time_by_axis_1e18_per_ohm_m_s": {"a": {"300 K": [0.034, 0.34, 3.1, 15], "600 K": [0.029, 0.29, 2.7, 14], "900 K": [0.025, 0.25, 2.3, 13]}, "b": {"300 K": [0.086, 0.86, 8.4, 71], "600 K": [0.083, 0.83, 8.2, 69], "900 K": [0.079, 0.79, 7.8, 66]}, "c": {"300 K": [0.036, 0.35, 3.1, 13], "600 K": [0.029, 0.28, 2.5, 12], "900 K": [0.023, 0.23, 2.1, 11]}}, "undoped_seebeck_coefficient_microvolt_per_K": {"900 K": -378}, "undoped_seebeck_coefficient_with_scattering_by_density_of_states_microvolt_per_K": {"900 K": -863}, "undoped_seebeck_coefficient_by_axis_microvolt_per_K": {"a": {"900 K": null}, "b": {"900 K": -473}, "c": {"900 K": -922}}, "undoped_conductivity_over_relaxation_time_1e18_per_ohm_m_s": {"900 K": 0.00018}, "undoped_conductivity_over_relaxation_time_by_axis_1e18_per_ohm_m_s": {"a": {"900 K": 0.00015}, "b": {"900 K": 0.00033}, "c": {"900 K": 7.4e-05}}, "undoped_carriers_of_each_sign_per_cm3": {"900 K": 3000000000000000.0}, "fermi_level_above_the_conduction_band_bottom_eV": {"300 K": [-0.08, -0.02, 0.07, 0.33], "600 K": [-0.22, -0.1, 0.04, 0.33], "900 K": [-0.38, -0.2, 0.0, 0.32]}, "conductivity_mass_in_electron_masses": {"300 K": [0.54, 0.54, 0.58, 0.85], "600 K": [0.6, 0.6, 0.63, 0.89], "900 K": [0.67, 0.67, 0.69, 0.93]}, "seebeck_mass_in_electron_masses": {"300 K": [0.91, 0.91, 0.94, 0.61], "600 K": [0.94, 0.94, 0.95, 0.65], "900 K": [0.91, 0.91, 0.9, 0.69]}, "highest_power_factor_over_relaxation_time_1e10_W_per_m_K2_s": {"300 K": 6.8, "600 K": 17, "900 K": 24}, "doping_at_that_power_factor_per_cm3": {"300 K": 8e+19, "600 K": 2e+20, "900 K": 2e+20}, "seebeck_coefficient_at_that_power_factor_microvolt_per_K": {"300 K": -129, "600 K": -153, "900 K": -168}, "gap_of_these_bands_eV": 1.79}, "ground_state": {"method": "r²SCAN", "program": "dft", "energy_above_hull_meV_per_atom": 20, "magnetic_order": "none"}, "notes_on_the_results": {"notes": ["The bands are r²SCAN's, corrected by a fit to HSE06's own levels at 36 k-points. Near the edges the fit misses a point that is left out of it by about 4 meV, on average.", "The bands have a gap of 1.79 eV, against a gap of 1.34 eV in r²SCAN with spin–orbit coupling. HSE06 places f bands only roughly, so these results would be unreliable if the narrow f bands of La lay near a band edge, which this calculation doesn't tell.", "The sums count the calculated bands' states within 1.2 eV of the band edges, with BoltzTraP2's limit on the Fermi function's argument (fd._FD_XMAX) set to 60. For the second set, our script finds the mean squared velocity at each energy in bins of 0.005 meV, on up to eight randomly shifted k-meshes.", "BoltzTraP2 interpolated the bands from 836 k-points that symmetry leaves distinct, and misses further points near the edges by about 1 meV. The crystal's lattice planes lie up to 13.7 Å apart, so each k-point near a band edge was put on a line of 16 across the zone, at right angles to those planes. As a check, the sums were repeated with lines of half as many, and with a Fourier series that is smoother from one line to the next, each time with other random shifts. That changes the given tables of Seebeck coefficients and conductivities by 5% or less, with a coefficient's size taken as at least 86 μV/K and at most 500. Any that it changes by over 5%, or doesn't give, is null, as is an axis's coefficient wherever its conductivity is. So is any mass or power factor that rests on one, or itself changes by over 10%, or whose best doping isn't settled.", "The undoped values hang on the gap, and the coefficient above all on the assumption that electrons and holes have the same relaxation time. At 900 K they hold only for a perfect crystal, since a real one's defects can outnumber so few carriers. At 300 and 600 K so few carriers cross the gap that they aren't given."]}, "run_times": {"this_property": ["r²SCAN+SOC single point with band energies, 8 runs (20 atoms, 24 k-points): from 17 s (bands at 4 k-points) to 78 s (bands at 68 k-points) on 16 vCPUs (AMD EPYC), summing to 6.2 min.", "Gaussian-process model of a hybrid's correction to the bands, 3 runs: 2 s each on 4 vCPUs (AMD EPYC), summing to 6 s.", "HSE06+SOC single point with band energies, 2 runs (20 atoms, 8 k-points, light settings): 2.1 min (bands at 12 k-points) and 3.0 min (bands at 18 k-points) on 32 vCPUs (AMD EPYC).", "r²SCAN+SOC single point with band energies, 8 runs (20 atoms, 24 k-points): from 60 s (bands at 73 k-points) to 5.5 min (bands at 74 k-points) on 16 vCPUs (Intel Xeon), summing to 20 min.", "BoltzTraP2, band interpolation and Boltzmann transport, 3 runs (20 atoms, 14 bands): from 19 s (446 irreducible k-points) to 30 s (836 irreducible k-points) on 4 vCPUs (AMD EPYC), summing to 72 s.", "Together these used 9.6 vCPU-hours."]}}